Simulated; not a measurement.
{"formula": "LiBa2CuH6", "space_group": "Fm-3m", "property": "refractive index and optical absorption", "method": {"name": "r²SCAN by independent particles, moved to HSE06's gap, without excitons, local fields, phonons or spin–orbit coupling", "program": "dft", "known_error": "In our tests on 54 crystals with direct gaps over 1.2 eV, it missed the refractive index measured below the gap by 3% on average, while Abbe numbers were about a quarter too high, and absorption near the edge was often only half the measured."}, "notes": ["The onsets share the error of HSE06's gap. In our tests on 80 compounds of Cu or Ag, HSE06 missed the measured gap by 0.35 eV on average, and was usually too narrow.", "The remaining notes are on the crystal's structure and ground state.", "The gap in r²SCAN is typically 20 to 30% too narrow, by our tests."], "caution": "Some of these results are doubtful; see the notes after them.", "values": {"refractive_index_at_long_wavelengths": 2.41, "electronic_permittivity": 5.79, "refractive_index_at_589_nm": 2.76, "abbe_number": null, "onset_of_direct_absorption_at_1_per_μm_eV": 2.0, "onset_above_band_gap_eV": 0.03, "onset_of_direct_absorption_at_10_per_μm_eV": 2.79, "direct_absorption_at_589_nm_per_μm": 2.5, "efficiency_of_an_ideal_solar_cell_0.5_μm_thick_by_direct_absorption_percent": 22.0}, "structure": {"cell": {"a": 7.926}, "sites": [["Li", "4a", 0, 0, 0], ["Ba", "8c", 0.25, 0.25, 0.25], ["Cu", "4b", 0.5, 0.5, 0.5], ["H", "24e", 0.2635, 0, 0]], "relaxed_in": "r²SCAN", "starting_structure": "a calculated one from the Alexandria database"}, "ground_state": {"method": "r²SCAN", "program": "dft", "energy_above_hull_meV_per_atom": 38, "magnetic_order": "none"}, "notes_on_the_results": {"notes": ["Every transition is moved up by 0.65 eV, which makes the least direct gap 1.97 eV, as in HSE06. That is also its band gap.", "The transition across r²SCAN's least direct gap, at X, is allowed: its Kane energy 2|p|²/m is 1.15 eV, as a mean over polarisations. That is summed over the 2 transitions within about 0.03 eV of the lowest.", "Up to 9 eV, the mean ε₂, smoothed by 0.1 eV, has peaks of 9.1 at 3.9 eV, 2.8 at 5.5 eV and 7.0 at 7.1 eV.", "Light of 589 nm lies above the direct gap, so the index there is the real part of a complex one, which we haven't tested and which can change fast with the wavelength. The index rises by 0.1984 from 656 to 486 nm, for an Abbe number of 8.9, which doesn't count, since the crystal absorbs at or near those wavelengths.", "Sunlight (AM1.5G) offers 15.3 mA/cm² above the band gap of 1.97 eV, of which a film 500 nm thick on a mirror, with no reflection at its front, absorbs 14.4. With only the radiative loss of a perfect absorber with that gap, a film's efficiency would be 22.0%."]}, "run_times": {"this_property": ["HSE06 single point with band energies (10 atoms, 5×5×5 k-mesh, bands at 1 k-point): 14 s on 16 vCPUs (Intel Xeon).", "r²SCAN single point with independent-particle optics (10 atoms, 5×5×5 k-mesh, 63 bands, k·p interpolation between the k-points): 35 s on 4 vCPUs (Intel Xeon).", "r²SCAN single point with independent-particle optics (10 atoms, 5×5×5 k-mesh, 1 k-point for the optics, 24 empty bands): 9 s on 4 vCPUs (Intel Xeon).", "Together these used 6.7 vCPU-minutes."]}}